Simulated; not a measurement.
{"formula": "BaMg2Ti2O7", "space_group": "Imm2", "property": "band gap under pressure", "method": {"name": "r²SCAN, from cells of slightly less and more volume with the shape and atoms relaxed, at 0 K", "program": "dft", "known_error": "In our tests of r²SCAN on nine mostly stiff crystals without moments, the gap's dE/d ln V was on average 1.0 eV from the measured one and its dE/dP 7 meV per GPa, though a soft crystal's error per GPa can be many times that."}, "notes": ["The remaining notes are on the crystal's structure and ground state.", "The gap in r²SCAN is typically 20 to 30% too narrow, by our tests."], "caution": "Some of these results are doubtful; see the notes after them.", "structure": {"cell": {"a": 3.991, "b": 16.661, "c": 4.143}, "sites": [["Ba", "2a", 0, 0, 0], ["Mg", "4d", 0, 0.25, 0.4732], ["Ti", "4d", 0, 0.3839, 0.0185], ["O", "2b", 0, 0.5, 0.9703], ["O", "4d", 0, 0.1206, 0.473], ["O", "4d", 0, 0.2671, 0.9686], ["O", "4d", 0, 0.3793, 0.4537]], "relaxed_in": "r²SCAN", "starting_structure": "a calculated one from the Alexandria database"}, "values": {"gap_slope_with_pressure_meV_per_GPa": -25.2, "gap_slope_with_log_volume_eV": 3.03, "least_direct_gap_slope_with_log_volume_eV": null, "hydrostatic_bulk_modulus_GPa": 121}, "ground_state": {"method": "r²SCAN", "program": "dft", "energy_above_hull_meV_per_atom": 28, "band_gap_eV": 2.69, "magnetic_order": "none"}, "notes_on_the_results": {"notes": ["With 2% less and more volume (steps of 0.02 in ln V), and the shape and atoms relaxed, the pressure changes by +2.61 and −2.22 GPa, which is a bulk modulus of 121 GPa. Each 1% of volume changes a by 0.13%, b by 0.20% and c by 0.67%.", "The r²SCAN gap changes by −62 meV when squeezed and by +59 meV when stretched, so dE/d ln V is 3.03 eV and dE/dP is −25.2 meV per GPa.", "The least direct gap changes by −89 meV when squeezed and by +51 meV when stretched. Those make no single slope. The squeezed side alone gives a dE/d ln V of 4.43 eV and the stretched side 2.54, and neither counts as a result.", "Its elastic constants didn't settle whether the structure is mechanically stable, and these results are for it with its symmetry kept."]}, "run_times": {"this_property": ["r²SCAN relaxation in a fixed cell, 8 runs (12 atoms, 320 k-points): from 13 s (2 steps) to 22 s (6 steps) on 16 vCPUs (AMD EPYC), summing to 2.3 min.", "r²SCAN single point with band energies, 3 runs (12 atoms, 64 k-points): from 9 s to 18 s (both of those: bands at 49 k-points) on 4 vCPUs (AMD EPYC), summing to 37 s.", "Together these used 39 vCPU-minutes."]}}